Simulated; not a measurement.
{"formula": "BaCu2(PO4)2", "space_group": "P-1", "property": "band gap", "method": {"name": "HSE06, without phonons or spin–orbit coupling", "program": "dft", "known_error": "In our tests on nine magnetic oxides of copper, HSE06's gap was always wider than the measured one, by 1.4 eV on average."}, "notes": ["HSE06's band edges were sought on its k-mesh, at points where the ground state's bands lie at or near their edges, and where its own levels pointed to a narrower gap. So a place that symmetry doesn't fix is usually taken from those bands, and is only rough.", "Excitations within a partly filled d shell can absorb light far below this gap.", "Coordinates of k are in the reciprocal axes of the conventional cell.", "The remaining notes are on the crystal's structure and ground state.", "r²SCAN can choose the wrong magnetic order, or give one to a crystal that really has none."], "structure": {"cell": {"a": 4.759, "b": 4.82, "c": 8.101, "alpha": 87.34, "beta": 75.86, "gamma": 63.86}, "sites": [["Ba", "1a", 0, 0, 0], ["Cu", "2i", 0.3241, 0.8129, 0.4917], ["P", "2i", 0.1811, 0.394, 0.2743], ["O", "2i", 0.149, 0.7138, 0.3251], ["O", "2i", 0.1519, 0.6106, 0.6713], ["O", "2i", 0.3034, 0.333, 0.0824], ["O", "2i", 0.4243, 0.1315, 0.3626]], "relaxed_in": "r²SCAN", "starting_structure": "a calculated one from the Open Quantum Materials Database"}, "values": {"band_gap_eV": 3.95, "gap_type": "indirect, but nearly direct", "valence_top_at": "Γ", "conduction_bottom_at": "near k = (0.15, 0.12, 0.5)", "least_direct_gap_eV": 3.97, "least_direct_gap_at": "Γ", "sizes_of_the_largest_moments_within_atomic_spheres_μB": {"Cu": 0.77}}, "ground_state": {"method": "r²SCAN", "program": "dft", "energy_above_hull_meV_per_atom": 10, "band_gap_eV": 1.63, "magnetic_order": "antiferromagnetic"}, "notes_on_the_results": {"notes": ["The remaining notes are on the crystal's structure and ground state.", "The crystal's relaxation began in space group R-3 with 13 atoms in the primitive cell, and didn't keep that symmetry."]}, "run_times": {"this_property": ["HSE06 single point with band energies (13 atoms, 48 k-points, bands at 6 k-points, spin-polarised): 50 s on 16 vCPUs (AMD EPYC)."]}}